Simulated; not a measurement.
{"formula": "LaYZn2As2O2", "space_group": "P4mm", "property": "point defect", "of": {"defect": "Gd on La's site"}, "method": {"name": "HSE06 supercell at one k-point, with the atoms held where r²SCAN left them after a search in PBEsol, and corrected for its size, with the 4f electrons of Gd held in the core, as many as Gd³⁺ has", "program": "VASP 6.6.1, with our DFT code for the band gap and the permittivities, and pydefect 0.10.1 for the correction", "known_error": "This sort of defect wasn't checked systematically, but donors' levels deeper than 0.1 eV were 0.3 eV from measured ones on average, and anion vacancies' 0.5 eV; any level at which the 4f shell of Gd gains or loses an electron is missing, and so is any charge that needs one."}, "notes": ["Charges from +2 to −2 were calculated, in a supercell of 64 atoms whose images lie 11.4 Å apart. There, at one mean-value k-point, away from Γ, VASP relaxed twelve defect structures with PBEsol, and then, with r²SCAN, the best at each charge that the defect held. A relaxation stops, often at its first step in the second functional, once it is predicted to gain under 4 meV more in the first or 8 meV in the second, and that gain is counted. One that runs out of steps may have up to 50 meV left. The size correction (after Kumagai and Oba) uses a static permittivity of 19 to 28 by axis.", "VASP then ran HSE06 on one of the defect's structures and on the perfect cell, with the atoms held. Those are the states that were stable in r²SCAN or might become so, and the hybrid hasn't tested any other charge. The valence-band top is the perfect cell's highest level, moved by r²SCAN's step from its k-point to the true top, and the gap of 1.6 eV is HSE06's by our DFT code.", "The 4f electrons of Gd are held in the core, so any band edge, level or trapping that they would bring is left out.", "An electron that might trap itself beside it wasn't sought. Only the nearest neighbours are listed, so longer bonds may be left out.", "The remaining notes are on the crystal's structure and ground state.", "The gap in r²SCAN is typically 20 to 30% too narrow, by our tests."], "structure": {"cell": {"a": 4.014, "c": 9.005}, "sites": [["La", "1a", 0, 0, 0], ["Y", "1b", 0.5, 0.5, 0.2555], ["Zn", "2c", 0.5, 0, 0.6294], ["As", "1a", 0, 0, 0.456], ["As", "1b", 0.5, 0.5, 0.8042], ["O", "2c", 0.5, 0, 0.1415]], "relaxed_in": "r²SCAN", "starting_structure": "a calculated one from the Open Quantum Materials Database"}, "values": {"host_band_gap_eV": 1.57, "stable_charges": [0], "transition_levels": []}, "ground_state": {"method": "r²SCAN", "program": "our DFT code", "energy_above_hull_meV_per_atom": 10, "magnetic_order": "none"}, "notes_on_the_results": {"notes": ["The defect is neutral at every Fermi level, with no level found in the gap. No positive state was found to be stable in the gap. No negative state was found to be stable in the gap.", "Counting from the valence-band top, the study from r²SCAN's energies, in the same gap, has no level in the gap.", "At a charge of 0, it has 4 O at 2.26 Å and 4 As at 3.38 to 3.41 Å, where La had 4 O at 2.38 Å and 4 As at 3.34 Å."]}, "run_times": {"this_property": ["Our DFT code, r²SCAN single point (8 atoms, 64 k-points): 22 s on 4 vCPUs (Intel Xeon).", "Our DFT code, HSE06 single point with band energies (8 atoms, 147 k-points, bands at 1 k-point): 1.8 min on 16 vCPUs (Intel Xeon).", "Our DFT code, r²SCAN single point with band energies (8 atoms, 128 k-points, bands at 4 k-points): 14 s on 4 vCPUs (Intel Xeon).", "Our DFT code, r²SCAN DFPT Γ-point phonons, permittivity and Born charges with their ground state (8 atoms, 144 k-points, 486-point k-mesh for the density and further k-points of its own for the field's response): 90 s on 16 vCPUs (Intel Xeon).", "pydefect, finite-size charge corrections, 10 runs: 1 to 3 s each on 4 vCPUs, summing to 19 s.", "Its runs, timed or not, include those on the perfect crystal, and the semilocal search for the defect's structures."]}}